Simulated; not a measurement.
{"formula": "Mn2Fe", "space_group": "Cmcm", "property": "magnetic moments under pressure", "method": {"name": "r²SCAN, from cells of slightly less and more volume with the shape and atoms relaxed, at 0 K", "program": "dft", "known_error": "In our tests of r²SCAN on three strongly magnetic metals, the net moment's fall with pressure was within 12% of the measured one in two of them, but three times too small in YFe₂, and in 29 crystals whose d ln m/d ln V was 1 or more, another meta-GGA found no magnetic order in half, and typically differed by a factor of two in the rest."}, "notes": ["r²SCAN can give V, Cr or Mn moments that are too large, or that the real metal lacks, and may then make it far too soft. In one test, on ten metals in which a third or more of the atoms were of those elements and had at least 1 μB, three bulk moduli were 24 to 43% below the measured ones, and the rest within 18%.", "The remaining notes are on the crystal's structure and ground state.", "r²SCAN puts the magnetic metals Cr, Fe and Co too low in energy beside many of their compounds, so one that has been made can seem unstable, most of all where that element is among its competing phases.", "r²SCAN can give a metal moments that are too large, or that the real one lacks, and can choose the wrong order.", "r²SCAN's large moments on Mn made several metals' volumes over 5% too large in our tests."], "caution": "The crystal's structure or ground state is in some doubt; see the notes after the results.", "values": {"log_moment_slope_with_log_volume": 0.72, "hydrostatic_bulk_modulus_GPa": 89.1}, "structure": {"cell": {"a": 2.682, "b": 13.938, "c": 4.349}, "sites": [["Mn", "4c", 0, 0.0603, 0.25], ["Mn", "4c", 0, 0.388, 0.25], ["Fe", "4c", 0, 0.7309, 0.25]], "relaxed_in": "r²SCAN", "starting_structure": "a calculated one from the Alexandria database"}, "ground_state": {"method": "r²SCAN", "program": "dft", "energy_above_hull_meV_per_atom": 100, "magnetic_order": "ferrimagnetic"}, "notes_on_the_results": {"notes": ["With 2% less and more volume (steps of 0.02 in ln V), and the shape and atoms relaxed, in the same magnetic order, the pressure changes by +1.85 and −1.71 GPa, which is a bulk modulus of 89.1 GPa. Each 1% of volume changes a by 0.30%, b by 0.42% and c by 0.28%.", "The integral of the spin density's size, which is 3.55 μB per atom, changes by −1.48% when squeezed and by +1.42% when stretched, so d ln m/d ln V is 0.72. The net moment changes by −0.037 and +0.040 μB per formula unit.", "The remaining notes are on the crystal's structure and ground state.", "Another structure of this formula, one from Alexandria in space group I4/mmm, lies 50 meV per atom below the crystal."]}, "run_times": {"this_property": ["r²SCAN relaxation in a fixed cell, 8 runs (6 atoms, 1,080 k-points, spin-polarised): from 13 s to 23 s (both of those: 4 steps) on 16 vCPUs (AMD EPYC), summing to 2.3 min."]}}